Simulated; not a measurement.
{"formula": "LaPd4CuSb2", "space_group": "R-3m", "property": "optical response and colour of a metal", "method": {"name": "r²SCAN", "program": "dft", "known_error": "In our tests on 21 metals, its reflectance near 633 nm missed the measured one by 4 percentage points in the median, but by 19 to 28 in copper, TiN and AuAl₂, and in an earlier test by 38 in VN."}, "notes": ["The spectrum is that of independent particles, without local fields or spin–orbit coupling. The free electrons' damping isn't calculated, but taken as 0.1 eV. The transitions between bands are smeared by 0.1 eV, and their lifetimes, which would smooth peaks and dips, are left out.", "A reflectance is a flat surface's at normal incidence, and the colour is that of its mirror reflection in daylight. They and ε are means over polarisations. The film is free-standing and has that mean ε, and the sunlight is AM1.5G. The sphere is far smaller than the wavelength, and a value for a range is a mean over photon energy.", "r²SCAN misplaces the f levels of La, so the transitions from or to them are unreliable.", "The lowest plasmon is taken as the first energy at which ε₁ rises through zero with an ε₂ under 2, or under 5 if that zero is sharp. The strongest peak of energy loss can lie far higher. Over 8 eV ε₁ often grazes zero, so the plasmon can be many eV wide, and another zero could have counted. Its energy hasn't been tested against measurement."], "values": {"unscreened_plasma_energy_of_free_electrons_eV": 4.21, "least_unscreened_plasma_energy_over_polarisations_eV": 1.99, "polarisation_of_plasmon_and_onset": "across c", "lowest_plasmon_eV": 12.25, "interband_onset_eV": null, "reflectance_percent": {"450 nm": 45, "550 nm": 45, "633 nm": 53, "650 nm": 55}, "permittivity_at_633_nm": {"ε1": -3.1, "ε2": 13}, "interband_ε2": {"0.5 eV": 63, "0.75 eV": 52, "1 eV": 31, "1.25 eV": 18, "1.5 eV": 16, "2 eV": 12, "3 eV": 8.5, "5 eV": 7.6}, "plasmonic_quality_−ε1/ε2_at_633_nm": 0.24, "colour_CIELAB": {"L*": 74, "a*": 4, "b*": 2, "C*": 4}, "sunlight_absorbed_by_an_opaque_piece_percent": 41, "daylight_through_a_10_nm_film_percent": 35, "width_of_hyperbolic_range_eV": 0.0, "absorption_of_a_small_sphere_in_water_um2_per_um3": {"400 to 700 nm": 23, "700 to 1350 nm": 6.0}, "mean_interband_ε2_from_800_to_2500_nm": 34}, "structure": {"cell": {"a": 4.468, "c": 26.694}, "sites": [["La", "3a", 0, 0, 0], ["Pd", "6c", 0, 0, 0.1393], ["Pd", "6c", 0, 0, 0.4048], ["Cu", "3b", 0, 0, 0.5], ["Sb", "6c", 0, 0, 0.242]], "relaxed_in": "r²SCAN", "starting_structure": "a calculated one from the Alexandria database"}, "ground_state": {"method": "r²SCAN", "program": "dft", "energy_above_hull_meV_per_atom": 100, "magnetic_order": "none"}, "notes_on_the_results": {"notes": ["The free electrons' plasma energy is 4.21 eV (5.0 across c and 2.0 along c). The plasmon is given for light polarised across c, where the crystal conducts best. That polarisation's ε₁ first rises through zero at 2.32 eV, but with an ε₂ of 9.5 that is too damped to count as a plasmon. The lowest zero that is sharp, or has little loss, is the plasmon at 12.25 eV.", "For light polarised across c, the ε₂ of the transitions between bands is already over 1 at 0.3 eV, the lowest energy that is looked at, so no onset is given. A clear window, in which it stays under 1 just above the plasmon, is looked for only where the plasmon lies under 5 eV.", "At 633 nm, depending on the polarisation, it reflects 52% across c and 55% along c, a contrast of 3 points.", "The absorption of a small sphere of it in water has no strong, clear peak between 0.5 and 5 eV, but rises to 50 μm² per μm³ by 5 eV. The sphere's plasmon needs ε₁ near −3.5 and a small ε₂.", "From 0.3 eV, the lowest energy that is looked at, to 1.77 eV, ε₁ is negative for one polarisation and positive for another, and that is the widest of several such stretches. But to count as hyperbolic it has to be larger in size than ε₂ in both, and no such range is 0.05 eV wide. Within that stretch it comes nearest at 0.41 eV, where ε is −106 + 115i across c and 27 + 42i along c."]}, "run_times": {"this_property": ["r²SCAN single point with independent-particle optics (8 atoms, 400 k-points, 145 bands, k·p interpolation between the k-points): 2.1 min on 4 vCPUs (AMD EPYC)."]}}